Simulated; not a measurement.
{"formula": "MoS2", "space_group": "P6_3/mmc", "property": "point defect", "of": {"defect": "I on S's site"}, "method": {"name": "r²SCAN+rVV10 supercell at one k-point, searched from several starting structures in PBEsol, corrected for its size, and set against HSE06's band edges, with the energies of the states that are stable or nearly so from a larger supercell of 114 atoms", "program": "VASP 6.6.1, with our DFT code for the band edges and the permittivity, and pydefect 0.10.1 for the correction", "known_error": "This sort of defect wasn't checked systematically, but donors' levels deeper than 0.1 eV were 0.4 eV from measured ones on average, and anion vacancies' 0.6 eV; formation energies were 0.5 eV off for Schottky and Frenkel pairs, nearly all in halides, and a like calculation of neutral oxygen vacancies was 0.8 eV off; those tests had no larger supercell."}, "notes": ["Charges from +1 to −3 were calculated, in a supercell of 54 atoms whose images lie 9.5 Å apart. There, at one mean-value k-point, away from Γ, VASP relaxed 15 defect structures with PBEsol, and then, with r²SCAN+rVV10, the best at each charge that the defect held. A relaxation stops, often at its first step in the second functional, once it is predicted to gain under 4 meV more in the first or 8 meV in the second, and that gain is counted. One that runs out of steps may have up to 50 meV left. The size correction (after Kumagai and Oba) uses a static permittivity of 5.8 to 14.8 by axis."], "caution": "Some of these results are doubtful; see the notes after them.", "values": {"host_band_gap_eV": 1.47, "stable_charges": [1, 0, -1], "transition_levels": [{"charges": "+1/0", "above_valence_band_eV": 1.04, "below_conduction_band_eV": 0.44}, {"charges": "0/-1", "above_valence_band_eV": 1.35, "below_conduction_band_eV": 0.12}], "formation_energy_with_fermi_level_at_valence_band_top_eV": {"+1": 1.12, "0": 2.16, "-1": 3.51}, "formation_energy_with_fermi_level_in_mid_gap_eV": 1.86, "growth_for_these_energies": {"favours_the_defect": "most", "chemical_potentials_from_elements_at_0_K_eV": {"I": -1.06, "S": -1.49}, "in_equilibrium_with": ["I₂ gas at 1000 K and 1 bar", "elemental Mo"]}, "unpaired_electrons": {"+1": 0, "0": 1, "-1": 2}, "capture_of_a_carrier": {"charge_before": 0, "captures": "hole", "zero_phonon_line_eV": 1.04, "relaxation_energy_eV": 0.05, "mean_phonon_energy_meV": null, "huang_rhys_factor": null, "classical_barrier_to_nonradiative_capture_eV": null, "emission_peak_if_radiative_eV": 0.99, "emission_width_at_300_K_eV": 0.12}}, "structure": {"cell": {"a": 3.173, "c": 12.435}, "sites": [["Mo", "2c", "1/3", "2/3", 0.25], ["S", "4f", "1/3", "2/3", 0.6249]], "relaxed_in": "r²SCAN+rVV10", "starting_structure": "a measured one from the Crystallography Open Database"}, "ground_state": {"method": "r²SCAN+rVV10", "program": "our DFT code", "energy_above_hull_meV_per_atom": 0, "magnetic_order": "none"}, "notes_on_the_results": {"notes": ["Aligned by the mean electrostatic potential, HSE06's valence-band top lies 0.28 eV below r²SCAN+rVV10's, and its conduction-band bottom 0.18 eV above r²SCAN+rVV10's, whose gap is 1.02 eV with the supercell's settings. Unless it is said below, a deep level stays put while those edges move, so its depth changes by that edge's shift.", "With r²SCAN+rVV10, VASP also relaxed the states that are stable or nearly so in a larger supercell, of 114 atoms whose images lie 13.8 Å apart, and corrected them likewise. That changed their energies by −0.01 eV at +1, −0.03 eV at 0, +0.01 eV at 0 with the electron trapped and −0.04 eV at −1. The results include those changes, while the structures, the relaxation that follows a capture and any other state's energy are the first cell's. Counting from the valence-band top, the first cell alone gave (+1/0) at 1.06 eV; (0/−1) at 1.36 eV.", "At a charge of +1, it has 3 Mo at 2.72 Å and 6 S at 3.24 Å, where S had 3 Mo at 2.40 Å and 6 S at 3.17 Å, and lies 0.4 Å off the site. At a charge of 0, with one unpaired electron and 64% of the atoms' spin on two Mo, it has 3 Mo at 2.73 to 2.79 Å and 9 S at 3.22 to 3.30 Å, where S had 3 Mo at 2.40 Å and 6 S at 3.17 Å, and lies 0.4 Å off the site. At a charge of −1, with two unpaired electrons and 71% of the atoms' spin on three Mo, it has 3 Mo at 2.80 to 2.84 Å and 9 S at 3.24 to 3.27 Å, where S had 3 Mo at 2.40 Å and 6 S at 3.17 Å, and lies 0.4 Å off the site.", "At a charge of 0 the defect can capture a hole from the valence-band top, which frees 1.04 eV. The atoms then move, by 0.9 amu^½ Å in mass-weighted distance, and give 0.05 eV to phonons, so the emission peaks at 0.99 eV. They relax too little within the cell for the phonons' energy to be told from noise, but by a classical estimate the band is 0.12 eV wide at half its height at 300 K. As it came, that energy is 31 meV, for a Huang–Rhys factor of 1.6, which is only for information. The two states' parabolas cross 4.9 eV up, which is the classical barrier to capture without light. Any error in HSE06's gap passes into these energies. With so little relaxation the barrier can't be told from noise either. In our tests in GaN, this method's emission peaks were 0.15 to 0.9 eV too low.", "With the Fermi level at the valence-band top, the formation energy is 7.48 eV at a charge of −3. By these runs that charge is never stable, and in a larger cell the defect may not keep it.", "I₂ is taken as no richer than at 1000 K and 1 bar, and all else is at 0 K. The supercell's shape and volume were held, and the strain around this I reaches its images, so the formation energies may be too high or too low.", "The level (0/−1) lies inside r²SCAN's own conduction band, and would leave the gap if it moved with that edge to HSE06's. Each charge's spin was chosen at a k-point that splits degenerate levels, and in PBEsol unless another came close there, so a higher one may be the true one. Only the nearest neighbours are listed, so longer bonds may be left out.", "The functionals r²SCAN+rVV10, HSE06 and DD-RSH-CAM agree that this defect can turn positive (a donor level) or negative (an acceptor level), and that it is stable at a charge of +1, 0 and −1. A level counts here however deep it is, and needn't dope the crystal. Of the levels that can be compared, (0/−1) differs most: r²SCAN+rVV10, HSE06 and DD-RSH-CAM put it 92%, 99% and 95% of the way up their gaps, and differ by 7% of the gap. These results aren't independent: each hybrid starts from r²SCAN+rVV10's structures and spins and tries no other charge, and r²SCAN+rVV10 takes HSE06's band edges.", "The remaining notes are on the crystal's structure and ground state.", "At its size, the gap in r²SCAN+rVV10 is typically 20 to 40% too narrow, by our tests, and can be under half the real one."]}, "run_times": {"this_property": ["Our DFT code, r²SCAN single point, 2 runs (6 atoms): 4 s (98 k-points) and 9 s (432 k-points) on 4 vCPUs (Intel Xeon).", "Our DFT code, r²SCAN single point with band energies, 4 runs (6 atoms): from 7 s (98 k-points, bands at 8 k-points) to 11 s (98 k-points, bands at 79 k-points) on 4 vCPUs (Intel Xeon), summing to 34 s.", "Our DFT code, HSE06 single point with band energies (6 atoms, 243 k-points, bands at 4 k-points): 47 s on 16 vCPUs (Intel Xeon).", "Our DFT code, r²SCAN DFPT Γ-point phonons, permittivity and Born charges with their ground state (6 atoms, 243 k-points, further k-points of its own for the field's response): 12 s on 16 vCPUs (Intel Xeon).", "pydefect, finite-size charge corrections, 26 runs: 2 to 4 s each on 4 vCPUs (AMD EPYC), summing to 72 s.", "Its runs, timed or not, include those on the perfect crystal, and any on an element, but not those behind its hull of competing phases."]}}